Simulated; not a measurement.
{"formula": "Mg48Si34O85(OH)62", "space_group": "Pm", "property": "the elastic constants, and the bulk, shear and Young's moduli", "method": {"name": "small strains, starting from the crystal as relaxed in RPBE", "program": "our DFT code", "run_in": "RPBE", "as_run": ["Our DFT code strained the relaxed crystal, in RPBE."], "by_quantity": ["bulk modulus: RPBE, Hill's mean"], "in_general": "The cell is strained slightly along each independent direction, its atoms are relaxed, and the elastic constants are read from the stresses, in the ground state's own method and magnetic order. The moduli are Hill's means for a dense polycrystal at 0 K. They say how a perfect crystal gives at first, and nothing of when it yields or breaks. Our DFT code, VASP or ABINIT gives the forces and stresses, and our own scripts fit the constants to them. Outside our DFT code they also relax the atoms, and they correct VASP's stress for its cutoff."}, "notes": ["Our DFT code strained the relaxed crystal, in RPBE."], "caution": "Some of these results are doubtful; see the notes after them.", "structure": {"cell": {"a": 7.661, "b": 9.43, "c": 44.364, "beta": 91.55}, "sites": [["Mg", "1a", 0, 0, 0], ["Mg", "1a", -0.0027, 0, 0.2494], ["Mg", "1a", 0.0216, 0, 0.1245], ["Mg", "1a", 0.8567, 0, 0.6262], ["Mg", "1a", 0.8636, 0, 0.5017], ["Mg", "1a", 0.8886, 0, 0.7503], ["Mg", "1a", 0.936, 0, 0.3768], ["Mg", "1a", 0.9475, 0, 0.8751], ["Mg", "1b", 0.017, 0.5, 0.0622], ["Mg", "1b", 0.0157, 0.5, 0.1869], ["Mg", "1b", 0.8553, 0.5, 0.564], ["Mg", "1b", 0.8669, 0.5, 0.6883], ["Mg", "1b", 0.8838, 0.5, 0.4393], ["Mg", "1b", 0.9175, 0.5, 0.8129], ["Mg", "1b", 0.9468, 0.5, 0.3119], ["Mg", "1b", 0.975, 0.5, 0.9374], ["Mg", "2c", -0.0097, 0.3341, 0.2497], ["Mg", "2c", 0.0035, 0.3346, 1.0003], ["Mg", "2c", 0.0169, 0.1657, 0.0626], ["Mg", "2c", 0.0134, 0.1659, 0.1873], ["Mg", "2c", 0.0205, 0.3342, 0.1249], ["Mg", "2c", 0.8571, 0.3343, 0.6258], ["Mg", "2c", 0.8567, 0.1658, 0.5636], ["Mg", "2c", 0.8666, 0.1657, 0.6879], ["Mg", "2c", 0.8661, 0.3341, 0.5013], ["Mg", "2c", 0.8849, 0.3347, 0.7501], ["Mg", "2c", 0.8909, 0.1659, 0.4389], ["Mg", "2c", 0.9208, 0.1665, 0.8119], ["Mg", "2c", 0.9188, 0.3342, 0.3759], ["Mg", "2c", 0.9477, 0.3351, 0.8751], ["Mg", "2c", 0.9638, 0.1658, 0.3128], ["Mg", "2c", 0.9717, 0.1664, 0.9383], ["H", "1a", 0.1264, 0, 0.5456], ["H", "1a", 0.1309, 0, 0.6674], ["H", "1a", 0.1719, 0, 0.4245], ["H", "1a", 0.1773, 0, 0.7896], ["H", "1a", 0.2125, 0, 0.9148], ["H", "1a", 0.2301, 0, 0.2942], ["H", "1a", 0.2664, 0, 0.0395], ["H", "1a", 0.2714, 0, 0.1667], ["H", "1a", 0.6015, 0, 0.585], ["H", "1a", 0.619, 0, 0.7114], ["H", "1a", 0.6273, 0, 0.4569], ["H", "1a", 0.6813, 0, 0.8355], ["H", "1a", 0.704, 0, 0.3332], ["H", "1a", 0.7141, 0, 0.9601], ["H", "1a", 0.7413, 0, 0.204], ["H", "1a", 0.7511, 0, 0.0823], ["H", "1b", 0.1241, 0.5, 0.6065], ["H", "1b", 0.1388, 0.5, 0.4848], ["H", "1b", 0.1462, 0.5, 0.7284], ["H", "1b", 0.2035, 0.5, 0.8535], ["H", "1b", 0.1789, 0.5, 0.3555], ["H", "1b", 0.2485, 0.5, 0.9761], ["H", "1b", 0.2534, 0.5, 0.2315], ["H", "1b", 0.2745, 0.5, 0.1031], ["H", "1b", 0.6054, 0.5, 0.6481], ["H", "1b", 0.6072, 0.5, 0.5215], ["H", "1b", 0.6415, 0.5, 0.7746], ["H", "1b", 0.6521, 0.5, 0.3943], ["H", "1b", 0.6912, 0.5, 0.8963], ["H", "1b", 0.7098, 0.5, 0.2643], ["H", "1b", 0.7407, 0.5, 0.0214], ["H", "1b", 0.7517, 0.5, 0.1432], ["H", "2c", 0.2164, 0.3242, 0.9153], ["H", "2c", 0.2168, 0.3339, 0.2963], ["H", "2c", 0.2468, 0.1703, 0.9782], ["H", "2c", 0.2676, 0.3271, 0.0418], ["H", "2c", 0.2552, 0.1762, 0.2314], ["H", "2c", 0.2716, 0.3256, 0.1679], ["H", "2c", 0.2749, 0.1737, 0.1049], ["H", "2c", 0.6072, 0.1745, 0.5204], ["H", "2c", 0.6012, 0.3261, 0.5833], ["H", "2c", 0.6049, 0.1732, 0.6461], ["H", "2c", 0.6178, 0.3276, 0.709], ["H", "2c", 0.6255, 0.3237, 0.4571], ["H", "2c", 0.6433, 0.1699, 0.7725], ["H", "2c", 0.6657, 0.166, 0.3922], ["H", "2c", 0.6776, 0.3241, 0.8353], ["Si", "2c", 0.225, 0.1658, 0.6069], ["Si", "2c", 0.227, 0.3343, 0.5467], ["Si", "2c", 0.2317, 0.3342, 0.6673], ["Si", "2c", 0.2387, 0.1655, 0.4867], ["Si", "2c", 0.2473, 0.1655, 0.7275], ["Si", "2c", 0.2608, 0.3353, 0.4269], ["Si", "2c", 0.2717, 0.3356, 0.7874], ["Si", "2c", 0.3149, 0.1636, 0.8469], ["Si", "2c", 0.3098, 0.1675, 0.3673], ["Si", "2c", 0.5792, 0.1636, 0.9026], ["Si", "2c", 0.5729, 0.3325, 0.3216], ["Si", "2c", 0.619, 0.3356, 0.9621], ["Si", "2c", 0.6205, 0.1647, 0.262], ["Si", "2c", 0.6393, 0.1655, 0.022], ["Si", "2c", 0.6412, 0.3345, 0.2023], ["Si", "2c", 0.6501, 0.3343, 0.0821], ["Si", "2c", 0.6508, 0.1657, 0.1423], ["O", "1a", 0.0006, 0, 0.5441], ["O", "1a", 0.0051, 0, 0.6672], ["O", "1a", 0.0473, 0, 0.4208], ["O", "1a", 0.0516, 0, 0.7904], ["O", "1a", 0.0863, 0, 0.9152], ["O", "1a", 0.104, 0, 0.2939], ["O", "1a", 0.1407, 0, 0.0409], ["O", "1a", 0.1454, 0, 0.1671], ["O", "1a", 0.3037, 0, 0.606], ["O", "1a", 0.3177, 0, 0.4862], ["O", "1a", 0.3257, 0, 0.7256], ["O", "1a", 0.3787, 0, 0.8384], ["O", "1a", 0.377, 0, 0.3693], ["O", "1a", 0.5148, 0, 0.911], ["O", "1a", 0.5409, 0, 0.2617], ["O", "1a", 0.5721, 0, 0.1431], ["O", "1a", 0.5608, 0, 0.0239], ["O", "1a", 0.7274, 0, 0.5842], ["O", "1a", 0.7447, 0, 0.7099], ["O", "1a", 0.7534, 0, 0.4577], ["O", "1a", 0.8075, 0, 0.8351], ["O", "1a", 0.83, 0, 0.3326], ["O", "1a", 0.8399, 0, 0.9596], ["O", "1a", 0.8669, 0, 0.2062], ["O", "1a", 0.8769, 0, 0.0829], ["O", "1b", 0.0132, 0.5, 0.4825], ["O", "1b", 0.0205, 0.5, 0.7287], ["O", "1b", 0.0776, 0.5, 0.853], ["O", "1b", 0.0529, 0.5, 0.3561], ["O", "1b", 0.1228, 0.5, 0.9777], ["O", "1b", 0.1272, 0.5, 0.2307], ["O", "1b", 0.1486, 0.5, 0.104], ["O", "1b", 0.3058, 0.5, 0.546], ["O", "1b", 0.3103, 0.5, 0.666], ["O", "1b", 0.3492, 0.5, 0.7839], ["O", "1b", 0.3405, 0.5, 0.4272], ["O", "1b", 0.5059, 0.5, 0.3195], ["O", "1b", 0.5414, 0.5, 0.9657], ["O", "1b", 0.5622, 0.5, 0.2028], ["O", "1b", 0.5714, 0.5, 0.0834], ["O", "1b", 0.7312, 0.5, 0.647], ["O", "1b", 0.7333, 0.5, 0.5212], ["O", "1b", 0.7671, 0.5, 0.7728], ["O", "1b", 0.7782, 0.5, 0.3946], ["O", "1b", 0.8171, 0.5, 0.8971], ["O", "1b", 0.8346, 0.5, 0.2679], ["O", "1b", 0.8665, 0.5, 0.0213], ["O", "1b", 0.8775, 0.5, 0.1445], ["O", "1b", 0.9983, 0.5, 0.6057], ["O", "2c", 0.0136, 0.1663, 0.6059], ["O", "2c", 0.0157, 0.3337, 0.5445], ["O", "2c", 0.0204, 0.3336, 0.6673], ["O", "2c", 0.0277, 0.1659, 0.4832], ["O", "2c", 0.0363, 0.1663, 0.7286], ["O", "2c", 0.0507, 0.3356, 0.4215], ["O", "2c", 0.0612, 0.3342, 0.7899], ["O", "2c", 0.102, 0.1746, 0.3582], ["O", "2c", 0.107, 0.1679, 0.8538], ["O", "2c", 0.0905, 0.3299, 0.9157], ["O", "2c", 0.0909, 0.3341, 0.2944], ["O", "2c", 0.1208, 0.1671, 0.9784], ["O", "2c", 0.1292, 0.1694, 0.2308], ["O", "2c", 0.1415, 0.3319, 0.0415], ["O", "2c", 0.1456, 0.3316, 0.1675], ["O", "2c", 0.1488, 0.1683, 0.1044], ["O", "2c", 0.305, 0.2553, 0.5779], ["O", "2c", 0.3075, 0.245, 0.6378], ["O", "2c", 0.3117, 0.244, 0.5182], ["O", "2c", 0.3187, 0.2554, 0.6978], ["O", "2c", 0.327, 0.257, 0.4588], ["O", "2c", 0.3385, 0.2425, 0.7579], ["O", "2c", 0.3667, 0.2651, 0.8178], ["O", "2c", 0.3565, 0.2433, 0.4003], ["O", "2c", 0.4482, 0.2197, 0.8746], ["O", "2c", 0.4417, 0.2503, 0.3446], ["O", "2c", 0.5255, 0.2656, 0.9315], ["O", "2c", 0.5252, 0.2561, 0.2888], ["O", "2c", 0.5501, 0.2419, 0.9914], ["O", "2c", 0.5536, 0.2432, 0.2302], ["O", "2c", 0.5655, 0.2561, 0.0513], ["O", "2c", 0.5671, 0.2561, 0.1708], ["O", "2c", 0.5714, 0.2443, 0.1112], ["O", "2c", 0.7273, 0.3316, 0.5838], ["O", "2c", 0.731, 0.1682, 0.6465], ["O", "2c", 0.7332, 0.1685, 0.5209], ["O", "2c", 0.7439, 0.332, 0.7093], ["O", "2c", 0.7515, 0.3306, 0.4577], ["O", "2c", 0.7693, 0.167, 0.7722], ["O", "2c", 0.7915, 0.1658, 0.3942], ["O", "2c", 0.8035, 0.3299, 0.8347], ["O", "2c", 0.7877, 0.1679, 0.8962], ["O", "2c", 0.7809, 0.3254, 0.3305], ["O", "2c", 0.8297, 0.3341, 0.9601], ["O", "2c", 0.8308, 0.1645, 0.2673], ["O", "2c", 0.8505, 0.1663, 0.0214], ["O", "2c", 0.8522, 0.3341, 0.2055], ["O", "2c", 0.8622, 0.1663, 0.1441], ["O", "2c", 0.8615, 0.3337, 0.0827]], "relaxed_in": "RPBE", "starting_structure": "a measured one from the Crystallography Open Database"}, "values": {"bulk_modulus_in_GPa": 49, "shear_modulus_in_GPa": 32, "Young's_modulus_in_GPa": 79}, "notes_on_the_results": {"notes": ["Elastic constants in GPa (atoms relaxed under strains of about 1%, x along a and y in the plane of a and b): C₁₁ = 42.4, C₁₂ = 6.7, C₁₃ = 9.2, C₂₂ = 194, C₂₃ = 60.5, C₃₃ = 178, C₄₄ = 60.3, C₅₅ = 16.7, C₆₆ = 12.3, C₁₅ = 2.9, C₂₅ = −1.5, C₃₅ = −4.0, C₄₆ = −2.6.", "A polycrystal, by Hill's mean: bulk modulus 48.6 GPa, shear modulus 31.9 GPa, Young's modulus 78.6 GPa, Poisson's ratio 0.23. The crystal is so anisotropic that the mean is only a rough guide, since Reuss's and Voigt's bounds put the bulk modulus between 34.3 and 63.0 GPa and the shear modulus between 23.5 and 40.4 GPa."]}, "run_times": {"this_calculation": ["Our DFT code, RPBE relaxation in a fixed cell for the elastic constants, 9 runs (291 atoms, 12 k-points): from 9.0 min (5 steps) to 18 min (6 steps) on 16 vCPUs, summing to 2.0 h."]}}